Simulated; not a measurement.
{"material": "amorphous SiO₂/largely crystalline HfO₂ with an oxide layer of 75% Sr and 25% In", "family": "dipole layers between amorphous silica and largely crystalline hafnia", "design": {"dopant": "Sr", "codopant": "In", "share": 25}, "added_cations_1e14_per_cm2": {"In": 1.81, "Sr": 5.44}, "method": "Learned potentials made this structure. NEP89 quenched the two films, and PET-MAD relaxed them, and then, with every mass set to 25 u, melted the middle of the stack at 5000 K, held it at 3200 K for 4.5 ps, cooled it to 1400 K in 9 ps and then to 100 K, and relaxed it. r²SCAN at 500 eV (PAW, Γ point, dipole correction) then relaxed it for up to 12 steps, towards 0.12 eV/Å. Atoms tagged 0 stayed where the potentials put them, and those tagged 2 moved as one body. The undoped stacks' and crystalline oxides' values were calculated beforehand in the DFT code, with the same PAW files. A threshold shift is the vacuum step of a blank, which is the same stack with a layer of HfO₂, less this stack's.", "check_against_measurements": "This method missed its check: for six elements, differences between mean shifts were 0.32 V off, where 0.25 was allowed and predicting no change gives 0.44. That supports a large change's direction, and not its size. The other quantities are unchecked. No measured shift was compared for In. Measured with Sr alone, in other stacks: the most negative of five caps of unknown dose (Kirsch et al., Applied Physics Letters, 2008), whose shifts were 0.25 to 0.6 V in size (Sivasubramani et al., VLSI Symposium 2007).", "limits": "There is no silicon channel, gate metal or fixed charge, and the layer was put at the interface by hand. The potentials have no explicit long-range electrostatics. PET-MAD's energies favour large dipoles more than r²SCAN's do, so it probably exaggerates differences between layers. The slab's free faces can set its gap. The melt's height is fixed by an assumed volume for each oxide, which the added thickness mostly repeats.", "note": "This is one small glass. Its step scatters from glass to glass by 0.6 to 1.2 V, depending on the layer, so only the mean of many is a prediction. A state's shares are as the DFT code divides it among the atoms, and another division would give other shares.", "zero_of_the_shifts": "The blank only adds HfO₂ to HfO₂, which should shift nothing, yet its vacuum step lies 0.26 ± 0.05 V from that of the stack with no layer, for an unknown cause. So the zero of these shifts is unsure by about that much, and those from the blank were mostly more negative than the measured ones.", "threshold_shift_of_all_cells_V": {"mean": -1.067, "standard_error": 0.08, "cells": 127, "mean_from_the_stack_with_no_layer": -0.805}, "r2SCAN": {"vacuum_step_hafnia_less_silica_eV": -0.672, "slab_gap_eV": 4.02, "highest_filled_state_shares": {"O": 0.95, "Si": 0.03, "Hf": 0.01, "Sr": 0.01, "In": 0.0}, "lowest_empty_state_shares": {"O": 0.62, "Si": 0.06, "Hf": 0.05, "Sr": 0.12, "In": 0.15}, "threshold_shift_V": -0.936, "largest_force_left_eV_per_angstrom": 0.097, "dopants": {"In": {"effective_coordination_number": 4.81, "oxygen_bond_angstrom": 2.099, "share_of_its_oxygens_on_Si": 0.3, "share_of_its_oxygens_on_Hf": 0.7}, "Sr": {"effective_coordination_number": 4.69, "oxygen_bond_angstrom": 2.511, "share_of_its_oxygens_on_Si": 0.63, "share_of_its_oxygens_on_Hf": 0.56}}, "Si_O_Si_bridges": 40, "oxygens_on_one_Si": 16, "O_O_bonds": 0}, "structure_from_the_learned_potentials": {"cell_angstrom": [10.5, 10.5, 29.0], "elements": "O O O Si O Si O Si O O O Si Si O Si O Si O O Si O O O Si Si O O O Si Si O Si O Si O Si O Si O Si O O Si O Si O O O O Si O O O O O O O O O O Si O Si O Si O O O O O Si O Hf Hf O Hf O O O O O O Hf O Hf Hf O Hf O Hf O O O O O Hf Hf Hf O O Hf O Hf O O O O Hf Hf O O O Hf O O O Hf O O Hf O O O Hf O O O O O O Hf O Hf O O O Hf O O Hf O O Hf O O O Sr In O Sr O O O Sr Sr O O Sr Sr O In", "tags": "11101001101000111110100100000011100101010110010010110101001111001000111022211212212212111122111211121212112121212212112221222121211121221212122111111111111111111", "positions_angstrom": [[2.284, 5.597, 9.748], [6.201, 0.659, 11.893], [4.614, 0.213, 9.749], [3.048, 6.274, 8.429], [5.544, 5.836, 10.075], [3.704, 4.766, 5.964], [3.866, 1.414, 7.474], [4.744, 0.505, 11.333], [1.216, 4.707, 15.824], [5.513, 8.206, 5.349], [8.863, 6.988, 11.114], [8.765, 9.824, 6.282], [5.03, 0.634, 8.291], [2.208, 0.648, 5.525], [2.206, 9.735, 11.571], [4.037, 1.995, 11.546], [5.729, 7.045, 9.062], [9.912, 8.376, 9.222], [8.393, 1.626, 9.855], [8.962, 6.721, 6.473], [2.043, 3.132, 12.967], [8.94, 5.704, 7.753], [10.147, 10.12, 5.438], [1.009, 6.233, 15.139], [7.987, 1.631, 8.268], [7.657, 6.452, 5.502], [0.04, 3.918, 8.91], [5.44, 9.821, 7.4], [5.764, 9.775, 5.793], [8.961, 4.293, 8.549], [1.492, 8.778, 12.61], [8.509, 8.218, 10.111], [0.026, 0.336, 9.769], [3.611, 1.467, 5.874], [2.461, 5.691, 5.361], [9.146, 5.418, 11.272], [8.666, 0.412, 7.472], [9.247, 0.538, 10.741], [1.766, 6.825, 7.608], [0.621, 9.492, 9.081], [6.324, 6.992, 7.547], [8.358, 4.585, 10.049], [2.423, 2.26, 11.688], [6.371, 1.542, 8.341], [6.106, 6.777, 5.941], [3.818, 9.795, 11.917], [8.414, 3.063, 7.619], [5.112, 5.533, 5.538], [9.45, 0.932, 12.285], [1.471, 6.856, 5.999], [6.978, 8.037, 9.603], [1.908, 9.16, 10.046], [4.819, 0.511, 5.197], [0.251, 5.104, 11.159], [8.879, 8.308, 6.878], [8.474, 4.895, 12.617], [3.632, 4.993, 7.584], [3.628, 3.132, 5.552], [2.652, 6.593, 14.964], [1.406, 2.21, 17.889], [4.885, 3.206, 15.136], [8.451, 9.621, 10.905], [1.202, 9.896, 5.944], [1.726, 8.403, 5.464], [8.585, 3.96, 14.007], [1.096, 9.805, 7.548], [4.09, 7.516, 8.628], [7.354, 10.024, 5.465], [7.479, 2.858, 13.582], [1.976, 3.112, 10.39], [1.143, 4.413, 9.966], [10.402, 6.494, 5.731], [4.047, 9.428, 23.369], [9.304, 9.423, 23.381], [5.194, 0.675, 23.803], [2.718, 9.357, 19.644], [1.748, 4.281, 20.104], [0.267, 2.423, 21.984], [4.22, 2.528, 18.707], [5.519, 5.927, 21.984], [5.19, 4.178, 23.798], [2.075, 6.559, 17.801], [4.043, 5.924, 23.368], [8.05, 2.423, 21.798], [3.658, 5.968, 16.591], [1.385, 0.675, 22.266], [9.348, 7.731, 19.782], [0.228, 7.708, 18.126], [7.794, 10.174, 14.932], [8.291, 5.883, 19.571], [0.27, 9.424, 21.986], [8.045, 5.926, 21.797], [1.882, 0.654, 20.159], [6.825, 5.809, 18.195], [4.087, 5.214, 18.554], [1.379, 7.674, 22.262], [5.7, 3.964, 18.383], [2.471, 2.493, 19.54], [4.016, 7.66, 19.81], [2.753, 0.68, 23.741], [7.281, 0.78, 16.586], [10.447, 7.669, 23.796], [2.724, 6.06, 19.686], [5.189, 7.675, 23.799], [4.977, 7.392, 16.784], [9.062, 1.507, 16.643], [8.008, 0.675, 23.759], [5.477, 8.25, 18.548], [4.044, 2.424, 23.37], [4.296, 9.866, 18.543], [2.792, 5.921, 21.779], [0.236, 7.43, 15.978], [1.381, 4.173, 22.263], [2.798, 9.436, 21.781], [0.363, 6.206, 13.695], [5.525, 9.428, 21.989], [8.127, 2.285, 19.744], [6.821, 7.883, 20.036], [2.75, 4.176, 23.737], [9.301, 2.42, 23.38], [0.264, 5.922, 21.98], [9.462, 9.224, 17.697], [8.004, 7.675, 23.754], [6.635, 4.175, 22.28], [10.446, 4.172, 23.798], [6.978, 0.606, 20.223], [2.797, 2.422, 21.78], [6.658, 4.06, 20.171], [2.75, 7.677, 23.731], [1.594, 9.466, 17.968], [8.281, 9.499, 19.566], [9.154, 4.024, 19.488], [9.299, 5.921, 23.38], [9.464, 6.137, 17.888], [8.003, 4.174, 23.754], [8.053, 9.432, 21.798], [1.385, 2.822, 14.804], [10.451, 0.672, 23.801], [1.451, 7.694, 20.063], [6.639, 0.676, 22.283], [7.04, 2.449, 17.998], [5.524, 2.425, 21.99], [6.634, 7.676, 22.281], [5.727, 1.816, 15.633], [3.337, 2.725, 15.405], [5.06, 4.374, 16.342], [9.73, 3.877, 17.08], [7.624, 0.875, 13.303], [8.226, 4.849, 15.289], [7.843, 6.938, 16.186], [1.745, 0.795, 11.744], [1.17, 0.906, 15.417], [6.932, 9.626, 17.845], [10.479, 9.556, 14.287], [3.387, 0.754, 16.731], [9.426, 0.768, 19.408], [9.989, 3.216, 14.31], [6.053, 3.913, 11.659], [2.217, 6.464, 12.363], [5.007, 3.935, 13.743], [0.158, 0.536, 17.584]]}, "structure_after_r2SCAN": {"cell_angstrom": [10.5, 10.5, 29.0], "elements": "O O O Si O Si O Si O O O Si Si O Si O Si O O Si O O O Si Si O O O Si Si O Si O Si O Si O Si O Si O O Si O Si O O O O Si O O O O O O O O O O Si O Si O Si O O O O O Si O Hf Hf O Hf O O O O O O Hf O Hf Hf O Hf O Hf O O O O O Hf Hf Hf O O Hf O Hf O O O O Hf Hf O O O Hf O O O Hf O O Hf O O O Hf O O O O O O Hf O Hf O O O Hf O O Hf O O Hf O O O Sr In O Sr O O O Sr Sr O O Sr Sr O In", "tags": "11101001101000111110100100000011100101010110010010110101001111001000111022211212212212111122111211121212112121212212112221222121211121221212122111111111111111111", "positions_angstrom": [[2.261, 5.623, 9.747], [6.146, 0.7, 11.873], [4.556, 0.299, 9.757], [3.048, 6.274, 8.429], [5.558, 5.894, 10.063], [3.704, 4.766, 5.964], [3.866, 1.414, 7.474], [4.675, 0.577, 11.348], [0.89, 5.064, 15.822], [5.513, 8.206, 5.349], [8.812, 7.033, 11.019], [8.765, 9.824, 6.282], [5.03, 0.634, 8.291], [2.208, 0.648, 5.525], [2.137, 9.821, 11.601], [3.965, 2.054, 11.636], [5.724, 7.098, 9.052], [9.88, 8.449, 9.196], [8.375, 1.665, 9.853], [8.962, 6.721, 6.473], [1.894, 3.225, 12.994], [8.94, 5.704, 7.753], [10.147, 10.12, 5.438], [0.724, 6.556, 15.104], [7.987, 1.631, 8.268], [7.657, 6.452, 5.502], [0.04, 3.918, 8.91], [5.44, 9.821, 7.4], [5.764, 9.775, 5.793], [8.961, 4.293, 8.549], [1.398, 8.911, 12.658], [8.471, 8.295, 10.073], [0.004, 0.394, 9.775], [3.611, 1.467, 5.874], [2.461, 5.691, 5.361], [9.07, 5.474, 11.233], [8.666, 0.412, 7.472], [9.22, 0.592, 10.751], [1.766, 6.825, 7.608], [0.598, 9.548, 9.088], [6.324, 6.992, 7.547], [8.328, 4.592, 10.026], [2.348, 2.338, 11.755], [6.371, 1.542, 8.341], [6.106, 6.777, 5.941], [3.75, 9.868, 11.935], [8.414, 3.063, 7.619], [5.112, 5.533, 5.538], [9.383, 1.023, 12.293], [1.471, 6.856, 5.999], [6.931, 8.145, 9.568], [1.863, 9.212, 10.081], [4.819, 0.511, 5.197], [0.183, 5.148, 11.153], [8.879, 8.308, 6.878], [8.31, 5.048, 12.561], [3.632, 4.993, 7.584], [3.628, 3.132, 5.552], [2.37, 6.92, 14.939], [1.101, 2.707, 17.822], [4.631, 3.655, 15.122], [8.438, 9.672, 10.908], [1.202, 9.896, 5.944], [1.726, 8.403, 5.464], [8.37, 4.184, 13.987], [1.096, 9.805, 7.548], [4.09, 7.516, 8.628], [7.354, 10.024, 5.465], [7.262, 3.065, 13.572], [1.948, 3.166, 10.428], [1.109, 4.453, 9.985], [10.402, 6.494, 5.731], [3.715, 9.931, 23.328], [8.972, 9.926, 23.34], [4.862, 1.178, 23.762], [2.405, 9.841, 19.613], [1.436, 4.767, 20.06], [-0.064, 2.926, 21.944], [3.916, 2.994, 18.659], [5.187, 6.43, 21.943], [4.858, 4.681, 23.757], [1.777, 7.014, 17.759], [3.711, 6.428, 23.328], [7.718, 2.926, 21.757], [3.397, 6.435, 16.596], [1.053, 1.178, 22.226], [9.044, 8.207, 19.739], [-0.084, 8.153, 18.08], [7.525, 10.506, 14.978], [7.962, 6.377, 19.534], [-0.061, 9.928, 21.945], [7.713, 6.43, 21.757], [1.558, 1.15, 20.097], [6.512, 6.272, 18.145], [3.786, 5.662, 18.525], [1.048, 8.177, 22.222], [5.406, 4.41, 18.335], [2.158, 2.985, 19.486], [3.708, 8.141, 19.755], [2.422, 1.183, 23.701], [7.033, 1.235, 16.54], [10.115, 8.172, 23.755], [2.421, 6.541, 19.646], [4.858, 8.178, 23.759], [4.656, 7.91, 16.761], [8.81, 1.953, 16.558], [7.676, 1.178, 23.719], [5.182, 8.761, 18.525], [3.712, 2.928, 23.33], [4.012, 10.375, 18.579], [2.461, 6.424, 21.739], [-0.041, 7.792, 15.896], [1.049, 4.676, 22.223], [2.467, 9.939, 21.74], [0.13, 6.448, 13.64], [5.193, 9.931, 21.949], [7.815, 2.775, 19.721], [6.517, 8.366, 19.999], [2.418, 4.679, 23.696], [8.97, 2.924, 23.34], [-0.067, 6.425, 21.94], [9.203, 9.702, 17.668], [7.673, 8.179, 23.714], [6.303, 4.679, 22.239], [10.115, 4.675, 23.758], [6.675, 1.103, 20.186], [2.465, 2.926, 21.739], [6.322, 4.54, 20.125], [2.419, 8.18, 23.691], [1.329, 9.918, 17.91], [7.99, 9.992, 19.538], [8.841, 4.531, 19.506], [8.967, 6.424, 23.339], [9.132, 6.602, 17.836], [7.672, 4.677, 23.713], [7.722, 9.936, 21.758], [1.151, 3.155, 14.835], [10.119, 1.175, 23.76], [1.138, 8.172, 20.012], [6.307, 1.179, 22.243], [6.787, 2.934, 17.947], [5.192, 2.928, 21.95], [6.302, 8.179, 22.24], [5.448, 2.264, 15.632], [3.088, 3.216, 15.456], [4.841, 4.872, 16.276], [9.466, 4.303, 17.126], [7.537, 1.096, 13.276], [7.99, 5.113, 15.231], [7.505, 7.234, 16.081], [1.672, 0.874, 11.774], [0.986, 1.251, 15.428], [6.647, 10.133, 17.843], [10.394, 9.85, 14.298], [3.195, 1.18, 16.712], [9.113, 1.273, 19.344], [9.782, 3.459, 14.235], [5.898, 4.064, 11.656], [2.053, 6.596, 12.403], [4.762, 4.308, 13.687], [-0.104, 0.992, 17.54]]}, "run_times": ["melt and quench of 2 cells with the learned potential PET-MAD, 64 runs (161 atoms): 3,834 to 8,552 s each on 4 vCPUs (AMD EPYC).", "r²SCAN relaxation, 128 runs (161 atoms): 103 to 1,333 s each on 16 vCPUs (AMD EPYC, Intel Xeon).", "HSE06 single point, 4 runs (161 atoms): 414 to 574 s each on 16 vCPUs (AMD EPYC)."]}